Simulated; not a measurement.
{"title": "GeH₃SiH₃(g) + H* → GeH₃* + SiH₄(g), at a surface Ge atom on H-covered Ge(001)-2×1", "sort": "exchange with a surface group", "process": "epitaxy on Ge from the vapour, or its doping, pretreatment or contamination", "equation": "GeH₃SiH₃(g) + H* → GeH₃* + SiH₄(g)", "surface": "H-covered Ge(001)-2×1: rows of dimers, eight to a cell. Each dangling bond bears H. The site is a surface Ge atom. In the equation, * marks a group on the surface.", "molecules": ["germylsilane"], "series": [{"series": "exchange with a surface group, as the reaction changes (crystal: Ge; face: (001)-2×1; cover of the other sites: H; at a surface Ge atom)", "what_changes": "the reaction", "here": "GeH₃SiH₃(g) + H* → GeH₃* + SiH₄(g)"}, {"series": "exchange with a surface group, as the crystal changes (reaction: GeH₃SiH₃(g) + H* → GeH₃* + SiH₄(g); face: (001)-2×1; cover of the other sites: H)", "what_changes": "the crystal", "here": "Ge, at a surface Ge atom"}, {"series": "exchange with a surface group, as the face changes (reaction: GeH₃SiH₃(g) + H* → GeH₃* + SiH₄(g); crystal: Ge; cover of the other sites: H; at a surface Ge atom)", "what_changes": "the face", "here": "(001)-2×1"}, {"series": "exchange with a surface group, as the site's atoms change (reaction: GeH₃SiH₃(g) + H* → GeH₃* + SiH₄(g); crystal: Ge; face: (001)-2×1; cover of the other sites: H)", "what_changes": "the site's atoms", "here": "at a surface Ge atom"}], "method": {"slab": "The slab has 7 atomic layers, and was built at the bulk's r²SCAN+rVV10 lattice constants. Its lowest two layers are held, as is the underside's ending of H. The top's reconstruction and cover were chosen, and weren't tested against others. For this record DFT relaxed all but the 64 held atoms of the slab's 160 (Ge₁₁₂H₄₈), in a periodic cell of 16.00 by 16.00 Å at 90° (2.56 nm²) that is 27.5 Å high.", "dft": "Plane-wave PAW DFT in our DFT code, with a cutoff of 510 eV (around which the plane waves fade out), the single k-point (0.25, 0.25), Gaussian smearing of 0.02 eV and a dipole correction. Each gas is one molecule in a box, at the same cutoff. Structures were converged on r²SCAN+rVV10's own forces, to 0.03 eV/Å unless a doubt says otherwise, by our optimiser, in which a learned potential only chooses the next point. Each energy is then a single point with a search for lower electronic states, magnetic ones included. The values in HSE06-D3(BJ), rev-vdW-DF2, RPBE and ωB97M-V are such single points on r²SCAN+rVV10's structures, and not those methods' own minima or saddles. RPBE has no dispersion term, so can put a state that dispersion binds, as it does a large adsorbed molecule, far too high.", "search": "Paths were searched with the potential PET-MAD (PET-MAD-S 1.6, learned from r²SCAN without spin), with D3(BJ) added. From 2 choices of reacting atoms it relaxed 144 poses with the bonds half made, tried to climb from 17 of them to saddles, and drove the bonds from 26 other starts, and found 4 paths, repeats included. The choices were of these sorts: the two bonds swap partners; the molecule's Ge atom gives one of its own H atoms to the leaving group, and takes the surface's. 4 of the lowest paths were then tried in DFT. The record gives one that runs downhill from the gas if there is one, and otherwise the lowest, preferring those without side reactions. Each saddle has a negative curvature in DFT, and was followed down on both sides. A lower path, or another reaction altogether, may exist. Any barrier between the gas and the path's start wasn't searched for in DFT.", "clusters": "A value “on a cluster” is the slab's in ωB97M-V, plus the named method's less ωB97M-V's on H16Ge5Si, which is cut from each structure around the reacting atoms, with H on its 8 cut bonds. A gas is its own cluster. Those runs are our DFT code's, all-electron and scalar-relativistic, with the functionals in x2c-TZVPPall with added diffuse functions, and with no counterpoise correction. CCSD(T) is on restricted Hartree–Fock orbitals, with a frozen core and frozen natural orbitals, in x2c-TZVPPall, and MP2 adds the step to x2c-QZVPPall with diffuse functions, without extrapolating. Whatever the cluster leaves out, such as most of a molecule's binding by dispersion, stays the hybrid's. As a test of the cut, the change from r²SCAN+rVV10 to ωB97M-V in the reaction energy differs by 0.02 eV between cluster and slab, or 4% of that value.", "zero_point_terms": "They are harmonic, from the vibrations of 14 atoms at and around the reacting bonds, with all the others held. Each is for r²SCAN+rVV10's own states, and needn't suit a method whose value is between others.", "warnings": "The optimiser's points go through the program's interface for dynamics, which can warn of a trajectory's energy whenever the search jumps to an unrelated structure. A real change of electronic state at a given structure shows against its single point, and is then listed as a doubt."}, "known_errors": ["This sort of step hasn't been checked against measurements. Where 17 of our saddles' energies from the gas were set against experiments, mostly for small molecules on silicon and metals, r²SCAN+rVV10 was off by 0.38 eV on average (70% of their mean size), and too low in 16. On the same structures the error was 0.30 eV (55%) in rev-vdW-DF2, 0.28 eV (51%) in RPBE.", "In 94 random steps of this kind, a second search with two to four times the tries found a path more than 0.1 eV lower, or one with no barrier, in 6, where barriers averaged 1.0 eV. Six slower ones hadn't ended, and neither search can find a mechanism that wasn't among its routes.", "On our structures, mostly of non-metals, VASP's single points repeated 133 of r²SCAN+rVV10's barriers to 0.008 eV on average (1% of their mean size), and 159 reaction energies to 0.012 eV (1%). A finer k-mesh moved such values by under 0.01 eV on average (under 1%), and by 0.17 eV at most.", "Energies are electronic ones, extrapolated to no smearing, with no zero-point, thermal or entropy terms and no spin–orbit coupling. They hold for this slab and coverage, and the slab's size wasn't varied for this case."], "doubts": ["Some of these results are doubtful; see the notes after them."], "reacting_bonds": {"site_and_mechanism": "the molecule's Ge atom gives one of its own H atoms to the leaving group, and takes the surface's", "bonds_to_form": ["Ge161–Ge11", "Ge161–H159", "H166–Si162"], "bonds_to_break": ["Ge161–Si162", "Ge161–H166", "Ge11–H159"]}, "outcome": "Two saddles were found on the path.", "values": [{"quantity": "barrier, for a part of the step", "definition": "The energy of saddle 1 less that of the path's start. It's the path's largest rise from a minimum to a later saddle.", "eV": {"r²SCAN+rVV10": 1.53, "CCSD(T) on a cluster": 1.64, "HSE06-D3(BJ)": 1.56, "rev-vdW-DF2": 1.41, "RPBE": 1.46, "ωB97M-V": 1.61}, "agreement": "The slab's 4 methods with dispersion span 0.20 eV, or 13% of r²SCAN+rVV10's value.", "zero_point_term_to_add_eV": {"r²SCAN+rVV10": -0.05}}, {"quantity": "saddle's energy from the gas, for a part of the step", "definition": "The energy of saddle 1 less that of the reactants apart. It's negative where the saddle lies below the gas's level.", "eV": {"r²SCAN+rVV10": 1.16, "CCSD(T) on a cluster": 1.13, "HSE06-D3(BJ)": 1.0, "rev-vdW-DF2": 1.07, "RPBE": 1.83, "ωB97M-V": 1.1}, "agreement": "The slab's 4 methods with dispersion agree on the sign, and span 0.16 eV, or 14% of r²SCAN+rVV10's value. RPBE, without dispersion, has the same sign as r²SCAN+rVV10.", "zero_point_term_to_add_eV": {"r²SCAN+rVV10": -0.02}}, {"quantity": "reverse barrier, for a part of the step", "definition": "The energy of saddle 1 less that of the path's end. It's the largest such rise on the way back from the path's end.", "eV": {"r²SCAN+rVV10": 1.77, "CCSD(T) on a cluster": 1.89, "HSE06-D3(BJ)": 1.82, "rev-vdW-DF2": 1.71, "RPBE": 1.87, "ωB97M-V": 1.82}, "agreement": "The slab's 4 methods with dispersion span 0.11 eV, or 6% of r²SCAN+rVV10's value.", "zero_point_term_to_add_eV": {"r²SCAN+rVV10": -0.05}}, {"quantity": "largest rise", "definition": "Each method's own largest rise from one state to a later one, between the reactants and the products, among the states that it calculated. In r²SCAN+rVV10 it's from the path's start to saddle 1.", "eV": {"r²SCAN+rVV10": 1.53, "CCSD(T) on a cluster": 1.64, "HSE06-D3(BJ)": 1.56, "rev-vdW-DF2": 1.41, "RPBE": 1.83, "ωB97M-V": 1.61}, "agreement": "The slab's 4 methods with dispersion span 0.20 eV, or 13% of r²SCAN+rVV10's value.", "zero_point_term_to_add_eV": {"r²SCAN+rVV10": -0.05}}, {"quantity": "adsorption energy", "definition": "The energy of the path's start less that of the reactants apart. It's negative where the gas binds, before it reacts. Only places near the reacting sites were searched.", "eV": {"r²SCAN+rVV10": -0.37, "CCSD(T) on a cluster": -0.51, "HSE06-D3(BJ)": -0.57, "rev-vdW-DF2": -0.33, "RPBE": 0.37, "ωB97M-V": -0.51}, "agreement": "The slab's 4 methods with dispersion agree on the sign, and span 0.24 eV, or 65% of r²SCAN+rVV10's value. RPBE, without dispersion, has the opposite sign to r²SCAN+rVV10.", "zero_point_term_to_add_eV": {"r²SCAN+rVV10": 0.03}}, {"quantity": "reaction energy", "definition": "The energy of the products apart less that of the reactants apart. It's negative where the step releases energy. The surface after was relaxed from this path's end, and may not be in its lowest form.", "eV": {"r²SCAN+rVV10": -0.4, "CCSD(T) on a cluster": -0.46, "HSE06-D3(BJ)": -0.49, "rev-vdW-DF2": -0.43, "RPBE": -0.22, "ωB97M-V": -0.43}, "agreement": "The slab's 4 methods with dispersion agree on the sign, and span 0.09 eV, or 22% of r²SCAN+rVV10's value. RPBE, without dispersion, has the same sign as r²SCAN+rVV10.", "zero_point_term_to_add_eV": {"r²SCAN+rVV10": -0.01}}, {"quantity": "reaction energy before anything leaves", "definition": "The energy of the path's end less that of the reactants apart.", "eV": {"r²SCAN+rVV10": -0.61, "CCSD(T) on a cluster": -0.76, "HSE06-D3(BJ)": -0.82, "rev-vdW-DF2": -0.63, "RPBE": -0.04, "ωB97M-V": -0.72}, "agreement": "The slab's 4 methods with dispersion agree on the sign, and span 0.21 eV, or 34% of r²SCAN+rVV10's value. RPBE, without dispersion, has the same sign as r²SCAN+rVV10.", "zero_point_term_to_add_eV": {"r²SCAN+rVV10": 0.02}}, {"quantity": "desorption energy of what leaves", "definition": "The energy of the products apart less that of the path's end. It includes the surface's relaxation afterwards, and no barrier to it was searched for.", "eV": {"r²SCAN+rVV10": 0.21, "CCSD(T) on a cluster": 0.3, "HSE06-D3(BJ)": 0.33, "rev-vdW-DF2": 0.21, "RPBE": -0.18, "ωB97M-V": 0.29}, "agreement": "The slab's 4 methods with dispersion agree on the sign, and span 0.12 eV, or 57% of r²SCAN+rVV10's value. RPBE, without dispersion, has the opposite sign to r²SCAN+rVV10.", "zero_point_term_to_add_eV": {"r²SCAN+rVV10": -0.04}}], "notes": ["Where two minima follow each other on the path, the saddle between them wasn't located. They can differ in conformation or in bonding.", "No rate is given, since the barrier or the vibrations that were calculated don't support one."], "states": {"about": "All of these are r²SCAN+rVV10's, unless a key names another method. An atom's number is its place in the cell, and a bonded neighbour is any atom within about 1.3 times the sum of the covalent radii, which at a saddle can be a mere contact. Energies count from the surface before the step, with any arriving gas far away. An imaginary wavenumber is from DFT's curvature along a direction that the optimiser's model gave, so its size is a lower limit. Stiff vibrations are the harmonic ones above 1300 cm⁻¹, of the atoms around the reacting bonds alone. Bader's charges are left out where their basins were doubtful, and on a slab with covalent bonds between like atoms, where their signs can mislead. Löwdin's are on another scale, and are too positive by the electrons that their orbitals miss, as their mean shows. A slab's gap and edges are those of the whole thin slab at its k-points, surface states and underside included, so they aren't the material's own. Those points omit Γ, so they can overstate even the slab's gap, and serve only to compare states. Where a molecule has no bound empty level, its LUMO is a state of its box. The dipole is the whole cell's, and is positive where its positive end is on top.", "in_order": [{"state": "the surface before the step", "is": "a minimum", "lengths_Å": {"Ge11–H159": 1.54}, "stiff_vibrations_per_cm": [2048, 2054], "bonded_neighbours_Å": {"Ge11": "H159 1.54, Ge23 2.45, Ge27 2.45, Ge12 2.50", "H159": "Ge11 1.54"}, "loewdin_charges_e": {"Ge11": 0.1, "H159": -0.02, "mean of all atoms": 0.03}, "gap_eV": {"r²SCAN+rVV10": 1.78, "HSE06-D3(BJ)": 2.17}, "band_edges_from_the_vacuum_eV": {"r²SCAN+rVV10": {"highest_filled": -5.12, "lowest_empty": -3.34}, "HSE06-D3(BJ)": {"highest_filled": -5.29, "lowest_empty": -3.12}}, "dipole_e_Å": 0.2}, {"state": "the arriving gas", "is": "a molecule of GeSiH₆", "lengths_Å": {"H166–Si162": 3.24, "Ge161–Si162": 2.36, "Ge161–H166": 1.52}, "stiff_vibrations_per_cm": [2136, 2145, 2146, 2218, 2227, 2227], "bonded_neighbours_Å": {"Ge161": "H166 1.52, H167 1.52, H168 1.52, Si162 2.36", "Si162": "H165 1.48, H163 1.48, H164 1.48, Ge161 2.36", "H166": "Ge161 1.52"}, "loewdin_charges_e": {"Ge161": 0.24, "Si162": 0.43, "H166": -0.03, "mean of all atoms": 0.05}, "homo_lumo_gap_eV": {"r²SCAN+rVV10": 7.11, "HSE06-D3(BJ)": 7.27}}, {"state": "the path's start", "is": "a minimum", "energy_eV": -0.37, "lengths_Å": {"Ge161–Ge11": 4.73, "Ge161–H159": 3.76, "H166–Si162": 3.26, "Ge161–Si162": 2.38, "Ge161–H166": 1.53, "Ge11–H159": 1.54}, "stiff_vibrations_per_cm": [2049, 2056, 2101, 2124, 2132, 2195, 2212, 2216], "bonded_neighbours_Å": {"Ge11": "H159 1.54, Ge27 2.45, Ge23 2.45, Ge12 2.50", "H159": "Ge11 1.54", "Ge161": "H167 1.53, H166 1.53, H168 1.53, Si162 2.38", "Si162": "H164 1.48, H165 1.49, H163 1.49, Ge161 2.38", "H166": "Ge161 1.53"}, "loewdin_charges_e": {"Ge11": 0.1, "H159": -0.02, "Ge161": 0.21, "Si162": 0.4, "H166": -0.03, "mean of all atoms": 0.03}, "gap_eV": {"r²SCAN+rVV10": 1.78, "HSE06-D3(BJ)": 2.17}, "dipole_e_Å": 0.19}, {"state": "saddle 1", "is": "a saddle", "energy_eV": 1.16, "lengths_Å": {"Ge161–Ge11": 4.41, "Ge161–H159": 3.51, "H166–Si162": 1.7, "Ge161–Si162": 2.48, "Ge161–H166": 1.74, "Ge11–H159": 1.54}, "angles_deg": {"Si162–Ge161–Ge11": 126, "H166–Ge161–Ge11": 121, "H159–Ge11–Ge161": 46, "Si162–Ge161–H159": 137, "H166–Ge161–H159": 117, "Ge11–H159–Ge161": 116, "Ge161–Si162–H166": 44, "Ge161–H166–Si162": 93}, "imaginary_wavenumber_per_cm": 210, "stiff_vibrations_per_cm": [1498, 2006, 2034, 2051, 2068, 2157, 2198, 2245], "bonded_neighbours_Å": {"Ge11": "H159 1.54, Ge23 2.45, Ge27 2.45, Ge12 2.49", "H159": "Ge11 1.54", "Ge161": "H168 1.55, H167 1.55, H166 1.74, Si162 2.48", "Si162": "H164 1.48, H165 1.49, H163 1.49, H166 1.70, Ge161 2.48", "H166": "Si162 1.70, Ge161 1.74"}, "loewdin_charges_e": {"Ge11": 0.1, "H159": -0.02, "Ge161": 0.01, "Si162": 0.56, "H166": 0.04, "mean of all atoms": 0.03}, "gap_eV": {"r²SCAN+rVV10": 1.78, "HSE06-D3(BJ)": 2.17}, "dipole_e_Å": 0.15}, {"state": "intermediate 1", "is": "a minimum", "energy_eV": 1.05, "lengths_Å": {"Ge161–Ge11": 4.02, "Ge161–H159": 3.2, "H166–Si162": 1.52, "Ge161–Si162": 3.18, "Ge161–H166": 1.9, "Ge11–H159": 1.54}}, {"state": "intermediate 2", "is": "a minimum", "energy_eV": 0.81, "lengths_Å": {"Ge161–Ge11": 2.87, "Ge161–H159": 2.13, "H166–Si162": 1.48, "Ge161–Si162": 5.73, "Ge161–H166": 4.42, "Ge11–H159": 1.59}, "other_bonds_since_the_reactants": "Ge10–Ge161 formed"}, {"state": "saddle 2", "is": "a saddle", "energy_eV": 0.93, "lengths_Å": {"Ge161–Ge11": 2.49, "Ge161–H159": 1.71, "H166–Si162": 1.48, "Ge161–Si162": 5.65, "Ge161–H166": 4.29, "Ge11–H159": 1.92}, "angles_deg": {"Si162–Ge161–Ge11": 104, "H166–Ge161–Ge11": 110, "H159–Ge11–Ge161": 43, "Si162–Ge161–H159": 102, "H166–Ge161–H159": 106, "Ge11–H159–Ge161": 87, "Ge161–Si162–H166": 20, "Ge161–H166–Si162": 153}, "imaginary_wavenumber_per_cm": 376, "stiff_vibrations_per_cm": [1495, 2009, 2045, 2046, 2210, 2230, 2234, 2240], "bonded_neighbours_Å": {"Ge11": "H159 1.92, Ge27 2.45, Ge23 2.45, Ge161 2.49, Ge12 2.54", "H159": "Ge161 1.71, Ge11 1.92", "Ge161": "H168 1.55, H167 1.55, H159 1.71, Ge11 2.49", "Si162": "H166 1.48, H164 1.48, H165 1.48, H163 1.49", "H166": "Si162 1.48"}, "loewdin_charges_e": {"Ge11": 0.14, "H159": 0.03, "Ge161": 0.0, "Si162": 0.53, "H166": -0.08, "mean of all atoms": 0.03}, "gap_eV": {"r²SCAN+rVV10": 1.67, "HSE06-D3(BJ)": 2.06}, "dipole_e_Å": 0.08}, {"state": "the path's end", "is": "a minimum", "energy_eV": -0.61, "lengths_Å": {"Ge161–Ge11": 2.42, "Ge161–H159": 1.52, "H166–Si162": 1.48, "Ge161–Si162": 5.82, "Ge161–H166": 4.48, "Ge11–H159": 3.31}, "stiff_vibrations_per_cm": [2047, 2113, 2128, 2138, 2212, 2230, 2234, 2238], "bonded_neighbours_Å": {"Ge11": "Ge161 2.42, Ge27 2.45, Ge23 2.45, Ge12 2.50", "H159": "Ge161 1.52", "Ge161": "H159 1.52, H167 1.53, H168 1.53, Ge11 2.42", "Si162": "H166 1.48, H165 1.48, H164 1.48, H163 1.49", "H166": "Si162 1.48"}, "loewdin_charges_e": {"Ge11": 0.0, "H159": -0.03, "Ge161": 0.28, "Si162": 0.53, "H166": -0.08, "mean of all atoms": 0.03}, "gap_eV": {"r²SCAN+rVV10": 1.77, "HSE06-D3(BJ)": 2.16}, "dipole_e_Å": 0.21}, {"state": "the surface after the step", "is": "a minimum", "lengths_Å": {"Ge161–Ge11": 2.42, "Ge161–H159": 1.53, "Ge11–H159": 3.31}, "stiff_vibrations_per_cm": [2046, 2115, 2131, 2136], "bonded_neighbours_Å": {"Ge11": "Ge161 2.42, Ge23 2.45, Ge27 2.45, Ge12 2.50", "H159": "Ge161 1.53", "Ge161": "H159 1.53, H167 1.53, H168 1.53, Ge11 2.42"}, "loewdin_charges_e": {"Ge11": 0.0, "H159": -0.03, "Ge161": 0.28, "mean of all atoms": 0.03}, "gap_eV": {"r²SCAN+rVV10": 1.77, "HSE06-D3(BJ)": 2.16}, "band_edges_from_the_vacuum_eV": {"r²SCAN+rVV10": {"highest_filled": -5.11, "lowest_empty": -3.34}, "HSE06-D3(BJ)": {"highest_filled": -5.28, "lowest_empty": -3.12}}, "dipole_e_Å": 0.2}, {"state": "the leaving gas", "is": "a molecule of SiH₄", "lengths_Å": {"H166–Si162": 1.48}, "stiff_vibrations_per_cm": [2237, 2242, 2243, 2243], "bonded_neighbours_Å": {"Si162": "H165 1.48, H164 1.48, H166 1.48, H163 1.48", "H166": "Si162 1.48"}, "loewdin_charges_e": {"Si162": 0.56, "H166": -0.08, "mean of all atoms": 0.05}, "homo_lumo_gap_eV": {"r²SCAN+rVV10": 8.81, "HSE06-D3(BJ)": 9.02}}]}, "structures": {"about": "Positions in Å of the reacting groups and the atoms that hold them, with the vacuum along +z. The slab is periodic in its plane, so two bonded atoms may be printed a cell apart. The minima and saddles are r²SCAN+rVV10's.", "the path's start": "Ge11 8.76 8.00 15.34; Ge12 11.25 8.00 15.33; Ge23 8.12 6.00 14.07; Ge27 8.12 10.00 14.08; H159 8.23 8.00 16.78; Ge161 5.99 10.76 17.99; Si162 6.00 13.14 17.98; H163 6.01 13.65 16.59; H164 4.80 13.67 18.67; H165 7.21 13.66 18.68; H166 7.21 10.20 18.70; H167 4.74 10.22 18.67; H168 6.00 10.22 16.55", "saddle 1": "Ge11 8.77 7.98 15.34; Ge12 11.26 8.00 15.33; Ge23 8.12 6.00 14.06; Ge27 8.12 10.00 14.11; H159 8.25 7.93 16.79; Ge161 6.06 10.51 17.73; Si162 6.12 12.98 17.90; H163 6.02 13.39 16.47; H164 4.85 13.27 18.60; H165 7.22 13.79 18.47; H166 6.67 11.69 18.84; H167 5.25 10.04 18.97; H168 7.45 9.89 18.00", "saddle 2": "Ge11 8.67 8.00 15.28; Ge12 11.21 8.00 15.34; Ge23 8.11 5.96 14.04; Ge27 8.12 10.04 14.04; H159 8.80 7.98 17.19; Ge161 7.09 8.01 17.20; Si162 6.00 13.50 18.01; H163 6.00 13.78 16.55; H164 4.79 14.10 18.62; H165 7.22 14.10 18.61; H166 6.00 12.04 18.23; H167 7.26 9.22 18.14; H168 7.20 6.76 18.10", "the path's end": "Ge11 8.73 8.00 15.35; Ge12 11.23 8.00 15.34; Ge23 8.12 6.01 14.06; Ge27 8.12 9.99 14.06; H159 8.77 7.81 18.66; Ge161 7.73 7.98 17.56; Si162 6.01 13.52 18.02; H163 6.00 13.80 16.56; H164 4.80 14.12 18.64; H165 7.22 14.11 18.62; H166 6.00 12.05 18.24; H167 6.97 9.28 17.79; H168 6.74 6.82 17.64"}, "notes_on_the_results": {"doubts": ["Ge161–H166 parted between intermediate 1 and intermediate 2, where no saddle was located, so the saddles given are those of other parts of the step."]}, "run_times": ["relaxations with the learned potential PET-MAD and D3(BJ) (160 atoms): 31 s on 8 vCPUs (AMD EPYC).", "search for the step's paths with the learned potential PET-MAD and D3(BJ) (168 atoms): 9,787 s on 16 vCPUs (AMD EPYC).", "r²SCAN+rVV10 relaxation in our DFT code, with the learned potential PET-MAD choosing the steps, 5 runs (160 to 168 atoms): 102 to 452 s each on 16 vCPUs (AMD EPYC, Intel Xeon).", "r²SCAN+rVV10 single point in our DFT code, with a search for lower electronic states, 11 runs (160 to 168 atoms): 247 to 1,151 s each on 16 vCPUs (AMD EPYC, Intel Xeon).", "r²SCAN+rVV10 relaxation of a molecule in our DFT code, with the learned potential PET-MAD choosing the steps, 2 runs (5 to 8 atoms): 18 to 19 s each on 8 vCPUs (AMD EPYC).", "r²SCAN+rVV10 single point of a molecule in our DFT code, with a search for lower electronic states, 2 runs (5 to 8 atoms): 21 to 25 s each on 8 vCPUs (AMD EPYC, AMD EPYC 9755).", "r²SCAN+rVV10 search for saddles and their ends in our DFT code, with the learned potential PET-MAD choosing the steps (168 atoms): 4,174 s on 16 vCPUs (AMD EPYC).", "rev-vdW-DF2 single point of a molecule in our DFT code, with a search for lower electronic states, 2 runs (5 to 8 atoms): 18 to 23 s each on 8 vCPUs (AMD EPYC, Intel Xeon).", "RPBE single point of a molecule in our DFT code, with a search for lower electronic states, 2 runs (5 to 8 atoms): 7 to 13 s each on 8 vCPUs (AMD EPYC 9755, Intel Xeon).", "HSE06-D3(BJ) single point of a molecule in our DFT code, with a search for lower electronic states, 2 runs (5 to 8 atoms): 19 to 26 s each on 8 vCPUs (AMD EPYC 9755, Intel Xeon).", "ωB97M-V single point of a molecule in our DFT code, with a search for lower electronic states, 2 runs (5 to 8 atoms): 54 to 136 s each on 8 vCPUs (AMD EPYC, Intel Xeon).", "rev-vdW-DF2 single point in our DFT code, with a search for lower electronic states (160 atoms): 142 s on 16 vCPUs (AMD EPYC).", "RPBE single point in our DFT code, with a search for lower electronic states (160 atoms): 141 s on 16 vCPUs (AMD EPYC).", "HSE06-D3(BJ) single point in our DFT code, with a search for lower electronic states (160 atoms): 40 s on one H200.", "ωB97M-V single point in our DFT code, with a search for lower electronic states (160 atoms): 113 s on one H200.", "rev-vdW-DF2 single points on 5 structures in our DFT code, with a search for lower electronic states (168 atoms): 2,041 s on 16 vCPUs (Intel Xeon).", "RPBE single points on 5 structures in our DFT code, with a search for lower electronic states (168 atoms): 952 s on 16 vCPUs (AMD EPYC).", "HSE06-D3(BJ) single points on 5 structures in our DFT code, with a search for lower electronic states (168 atoms): 201 s on one H100.", "ωB97M-V single points on 5 structures in our DFT code, with a search for lower electronic states (168 atoms): 638 s on one H100.", "r²SCAN+rVV10 force constants by finite differences in our DFT code, 6 runs (160 to 168 atoms): 910 to 7,029 s each on 16 vCPUs (AMD EPYC, Intel Xeon, Intel Xeon 6975P-C).", "r²SCAN+rVV10 force constants by finite differences in our DFT code, 2 runs (5 to 8 atoms): 79 to 204 s each on 8 vCPUs (AMD EPYC, Intel Xeon).", "single points of a molecule or a capped cluster in HSE06-D3(BJ), ωB97M-V, r²SCAN+rVV10, in a triple-zeta basis, in our DFT code, 8 runs (5 to 22 atoms): 3 to 25 s each on 8 vCPUs (AMD EPYC, Intel Xeon).", "CCSD(T) of a molecule or a capped cluster in a triple-zeta basis, with MP2 in a quadruple-zeta one, in our DFT code, 2 runs (14 to 17 atoms): 45 to 94 s each on 16 vCPUs (AMD EPYC, Intel Xeon 6975P-C).", "CCSD(T) of a molecule or a capped cluster in a triple-zeta basis, with MP2 in a quadruple-zeta one, in our DFT code, 2 runs (5 to 8 atoms): 6 to 19 s each on 8 vCPUs (Intel Xeon).", "CCSD(T) of a molecule or a capped cluster in a triple-zeta basis, with MP2 in a quadruple-zeta one, in our DFT code, 4 runs (22 atoms): 79 to 147 s each on 32 vCPUs (AMD EPYC, Intel Xeon)."]}